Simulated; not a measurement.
{"material": "rutile TiO₂ with 1 Sc for Ti and 1 Ta for Ti in 8 formula units, in the lowest arrangement found, stress-free", "wanted": "its permittivity, soft modes and gap, as a capacitor's dielectric", "series": ["rutile TiO₂ with 1 M for Ti and 1 Ta for Ti in 8 formula units, in the lowest arrangement found, stress-free: M changes", "rutile TiO₂ with 1 Sc for Ti in 8 formula units, made neutral, in the lowest arrangement found, stress-free: what makes it neutral changes", "rutile TiO₂ with 1 Sc for Ti and 1 M for Ti in 8 formula units, in the lowest arrangement found, stress-free: M changes", "rutile TiO₂ with n times 1 Sc for Ti and 1 Ta for Ti, in the lowest arrangement found, stress-free: the share changes"], "method": "Plane-wave PAW DFT in VASP 6.6.1 (a patched build, r10), at 0 K and without spin, in a neutral periodic cell, Ti₆ScTaO₁₆. It has a cutoff of 600 eV, mostly the GW potentials, a correction for Pulay stress, and 16 k-points, moved a quarter of a step off Γ. The learned potential PET-MAD relaxed all 4 distinct arrangements of the added and missing atoms. It then searched for distortions from 37 shaken starts, and PBEsol relaxed its lowest 3 minima and went on from the lowest. As the cell repeats, its added Sc and Ta atoms form endless rows of sites under 4.7 Å apart. Each functional relaxed the atoms and the lattice itself, and went on downhill wherever a vibration at Γ was unstable, alone or with a strain, whose stiffness was taken from the learned potential. So only distortions with this cell's period were tried. Force constants are by central differences: along all 69 directions in PBEsol, and along the soft and polar ones (15 in r²SCAN+rVV10 and 15 in the LDA) in the others, with PBEsol's between the rest. Optical permittivities and Born charges are by perturbation theory, which VASP doesn't have for meta-GGAs. So each permittivity that is labelled r²SCAN+rVV10 has that functional's structure and forces, but PBEsol's optical part and Born charges on that structure. For fields of 1 MV/cm, the atoms are relaxed at fixed strain under the field's forces on their zero-field Born charges, with the symmetry that the field leaves. Gaps are on a finer mesh through Γ. A hybrid's is for the r²SCAN+rVV10 structure, as PBEsol's gap there plus the hybrid's change from it on a coarse mesh. The dielectric-dependent hybrid is PBE0 with its share of exact exchange set to 1 over PBEsol's mean optical permittivity there.", "definitions": "Permittivities are relative and at fixed strain, for one domain with classical ions at 0 K, and have no part from moving walls, hopping defects or carriers. a, b and c are the conventional axes of the ideal rutile structure, as this cell deforms them. Where it shears them, values along a, b and c are along the three perpendicular directions that lie nearest to them. A mean is a third of the trace. A numerical range is for every force constant being 0.1 eV/Å² stiffer or softer, and a permittivity is given as over a value where a direction that carries a dipole is too flat to resolve. The permittivity between two fields is the change in electric displacement over the change in field, each applied to the relaxed cell. An axis's soft mode is the lowest transverse vibration that gives at least a tenth of the ions' permittivity along it, or else the one that gives most. Where several give about a tenth, a slight change in the forces can change which that is. A negative frequency is an imaginary one. A polar distortion is one that allows a polarisation which the ions on their ideal sites wouldn't, and may be only a dopant's off-centring. Shifts are from the nearest ideal sites, less the anions' mean shift. Their polarisation has no part from the electrons, and includes that of the atoms that move around a dopant or vacancy, which isn't ferroelectricity. Space groups hold within 0.012 Å, and coordinations are Hoppe's effective ones. A cell's framework is the bonds of the cations on Ti's sites, up to 1.3 times each one's mean length. The cell counts as its phase while it keeps most of the ideal framework's bonds, gains few others, and keeps roughly its shape, so it may be tilted, distorted, or rebuilt around a dopant.", "known_errors": ["Against measurements, where the first method is judged by marks that were set beforehand. In these checks alone, a cell with any polar distortion counts as having a 1/ε of 0, since none of the measured crystals is ferroelectric.", "1/ε of rutile, anatase, SnO₂ and GeO₂ at room temperature, in r²SCAN+rVV10, PBEsol and the LDA: 7 values are off by a mean 27%, 31% and 21%, or with signs −23%, −31% and −19% (mark 20%). That misses.", "1/ε of rutile, titanates and BaZrO₃ under 50 K, in r²SCAN+rVV10, PBEsol and the LDA: 6 values are off by a mean 32%, 49% and 31%, or with signs −27%, −49% and −2.7% (mark 20%). That misses.", "1/ε between undoped oxides or their axes, in r²SCAN+rVV10, PBEsol and the LDA: 20 changes are off by 23%, 24% and 26% of their mean size (mark 50%); the sign is right in 20, 20 and 20 of 20 (mark 80%). That passes. Scored again afterwards, with each polar cell's own permittivity: 20 changes are off by 24%, 26% and 26% of their mean size; the sign is right in 20, 19 and 20 of 20.", "1/ε with doping or alloying, in rutile, perovskites and MgO, where Al in rutile has only a sign, in r²SCAN+rVV10, PBEsol and the LDA: 7 changes are off by 132%, 122% and 136% of their mean size (mark 50%); the sign is right in 8, 5 and 7 of 10 (mark 80%). That misses. Scored again afterwards, with each polar cell's own permittivity: 7 changes are off by 62%, 72% and 63% of their mean size; the sign is right in 8, 6 and 7 of 10.", "SrTiO₃'s permittivity between ±1 MV/cm at room temperature, from a fit that is probably extrapolated, and which of two directions in rutile a field lowers more, in r²SCAN+rVV10, PBEsol and the LDA: 1 value is off by 39%, 54% and 17%, or with signs 39%, 54% and 17% (mark 30%); the sign is right in 1, 1 and 1 of 1 (mark 100%). That misses.", "Undoped oxides' soft modes at room temperature, in r²SCAN+rVV10, PBEsol and the LDA: 11 values are off by a mean 17%, 27% and 15%, or with signs −14%, −27% and −9% (mark 15%). That misses.", "Undoped oxides' lattice constants at room temperature, in r²SCAN+rVV10, PBEsol and the LDA: 12 values are off by a mean 0.2%, 0.3% and 1.2%, or with signs −0.2%, −0.3% and −1.2% (mark 0.5%). That passes.", "Undoped oxides' optical permittivity, which for the first method is PBEsol's on its structure, in r²SCAN+rVV10, PBEsol and the LDA: 7 values are off by a mean 15%, 16% and 15%, or with signs 15%, 16% and 15% (mark 10%). That misses.", "Undoped oxides' gaps, mostly optical ones, in HSE06, the dielectric-dependent hybrid, r²SCAN+rVV10, PBEsol and the LDA: 18 values are off by a mean 8%, 6%, 29%, 42% and 40%, or with signs −2.6%, 3.0%, −29%, −42% and −40% (mark 10%); 11 changes are off by 38%, 20%, 38%, 48% and 43% of their mean size (mark 50%); the sign is right in 10, 11, 10, 9 and 10 of 11 (mark 80%). That passes.", "Undoped rutile TiO₂ is much too soft here. Its permittivity in r²SCAN+rVV10 is about 270 along a and 440 along c, against a measured 90 and 167 at room temperature, and 115 and 251 at 4 K (Samara and Peercy). So it probably turns polar too readily with strain or dopants. In PBEsol even the stress-free crystal distorts, by its vibration at (½, ½, ¼), which the real one doesn't.", "A ferroelectric cell's permittivity is that of one frozen domain. So a dopant or strain that makes it more polar can lower it here, and yet raise it at room temperature, by bringing the Curie point nearer. No such permittivity has a check against measurements.", "A finer k-mesh moved a soft mode's force constant by up to 0.1 eV/Å² in rutile, anatase and SrTiO₃, which is about 3% of a permittivity of 100, and 30% of one of 1,000. Equivalent axes can differ by as much. Four cases were repeated whole on finer meshes, which moved their gaps by under 1%.", "In the first 63 repeats in Quantum ESPRESSO, with other potentials, PBEsol's 1/ε differed by a median 3%. Soft crystals differed more: KTaO₃'s permittivity was about 330 here and 2,500 there, and BaO's 109 and 75.", "A doped cell is one arrangement, and not an average over them. So the arrangement, and the cell's shape, can decide the sign of a change, and of a trend with the share.", "The learned potential slightly favours polar forms. Of the first 135 cells that were searched again from another seed, two ended lower, by 1 and 4 meV per formula unit. "], "doubts": ["Some of these results are doubtful; see the notes after them."], "principal_static_permittivities": {"PBEsol": [120, 150, 299], "LDA": [117, 160, 265]}, "its_share_of_the_ions'_permittivity": {"PBEsol": [0.44, 0.23, 0.26], "LDA": [0.28, 0.28, 0.33]}, "the_cell's_lowest_and_highest_optical_vibration_per_cm": {"PBEsol": [47, 830]}, "gap_eV": {"PBEsol": 2.04, "LDA": 1.98, "HSE06": 3.58, "dielectric-dependent hybrid": 3.32}, "dielectric-dependent_hybrid's_share_of_exact_exchange": 0.143, "space_group": {"r²SCAN+rVV10": "Cm, with a polar distortion", "PBEsol": "P1, with a polar distortion", "LDA": "Cm, with a polar distortion"}, "a_b_c_A": {"PBEsol": [4.643, 4.643, 2.988], "LDA": [4.598, 4.598, 2.966]}, "angles_deg": {"PBEsol": [89.9, 90.1, 90.8], "LDA": [90.0, 90.0, 90.5]}, "volume_per_formula_unit_A3": {"PBEsol": 32.2, "LDA": 31.36}, "polarisation_of_the_ions'_shifts_by_formal_charges_uC_per_cm2": {"PBEsol": 4.8, "LDA": 2.8}, "changes": {"from": "rutile TiO₂, stress-free", "the gap, in eV": {"PBEsol": 0.17, "LDA": 0.14, "HSE06": 0.18, "dielectric-dependent hybrid": 0.32, "methods_agree_on_the_sign": "yes"}}, "notes_on_the_results": {"doubts": ["In r²SCAN+rVV10 a vibration that carries a dipole is so soft that the static permittivity along b (the most polarisable axis in PBEsol) is uncertain by more than 20%.", "The functionals end in different space groups, which adds to their differences.", "In r²SCAN+rVV10 and PBEsol a field of 1 MV/cm seems to switch the cell to another polarisation or form, which may even lie slightly lower, so the permittivity between the fields includes that jump, and may not be reversible.", "In r²SCAN+rVV10, PBEsol and the LDA the cell is polar, so its permittivity may be a frozen ferroelectric's, and far from that at room temperature."]}, "run_times": ["a search with the learned potential PET-MAD, 3 runs (24 atoms): 72 to 164 s each on 16 vCPUs (AMD EPYC).", "PBEsol relaxation in VASP, 14 runs (24 atoms): 75 to 930 s each on 16 vCPUs (AMD EPYC, Intel Xeon).", "PBEsol forces on displaced atoms in VASP, 13 runs (24 atoms): 607 to 1,553 s each on 16 vCPUs (AMD EPYC, Intel Xeon).", "r²SCAN+rVV10 relaxation in VASP, 4 runs (24 atoms): 361 to 1,371 s each on 16 vCPUs (AMD EPYC).", "PBEsol permittivity and Born charges by perturbation theory in VASP, 3 runs (24 atoms): 859 to 1,399 s each on 16 vCPUs (AMD EPYC, Intel Xeon).", "r²SCAN+rVV10 forces on displaced atoms in VASP, 9 runs (24 atoms): 652 to 1,283 s each on 16 vCPUs (AMD EPYC, Intel Xeon).", "r²SCAN+rVV10 relaxation under constant forces in VASP, 7 runs (24 atoms): 901 to 1,677 s each on 16 vCPUs (AMD EPYC, Intel Xeon).", "r²SCAN+rVV10 levels on a fine mesh in VASP (24 atoms): 568 s on 16 vCPUs (AMD EPYC).", "PBEsol relaxation under constant forces in VASP, 2 runs (24 atoms): 560 to 1,014 s each on 16 vCPUs (AMD EPYC).", "PBEsol levels on a fine mesh in VASP, 4 runs (24 atoms): 269 to 363 s each on 16 vCPUs (AMD EPYC, Intel Xeon).", "LDA relaxation in VASP, 3 runs (24 atoms): 87 to 633 s each on 16 vCPUs (AMD EPYC, Intel Xeon).", "LDA forces on displaced atoms in VASP, 5 runs (24 atoms): 102 to 987 s each on 16 vCPUs (AMD EPYC, Intel Xeon).", "LDA permittivity and Born charges by perturbation theory in VASP (24 atoms): 1,072 s on 16 vCPUs (Intel Xeon).", "LDA relaxation under constant forces in VASP, 2 runs (24 atoms): 544 to 974 s each on 16 vCPUs (AMD EPYC).", "LDA levels on a fine mesh in VASP (24 atoms): 237 s on 16 vCPUs (Intel Xeon).", "HSE06 single point in VASP, 3 runs (24 atoms): 775 to 1,145 s each on 32 vCPUs (AMD EPYC, Intel Xeon).", "dielectric-dependent hybrid single point in VASP (24 atoms): 924 s on 32 vCPUs (AMD EPYC).", "a search with the learned potential PET-MAD (24 atoms): 81 s on 32 vCPUs (AMD EPYC)."]}